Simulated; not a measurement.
{"formula": "La2Pd4Ga3Sb", "space_group": "P-4m2", "property": "orbital make-up of the electronic states", "method": {"name": "r²SCAN, with Löwdin's projections of the states", "program": "our DFT code", "known_error": "In our tests on 61 crystals, our DFT code and VASP agreed within 0.05 eV on a centre and 1 point on a share nine times in ten, but another choice of orbitals often changes a share by 10 to 60% of itself, and typically moves a centre by 0.1 eV, or by 0.3 for an early metal's d and 0.7 for a metal's p."}, "notes": ["Our DFT code projects the states on free atoms' orbitals, made orthogonal by Löwdin's method, and our own script averages over energy, so counts and shares are approximate.", "A shell's centre is the mean energy of the middle 80% of its filled states, over all its element's atoms, and its marks are the means around their 10% and 90% points. Its count includes its share of the bonds, so a formally empty shell has one too.", "Energies are from the Fermi level, and states are counted down to −12 eV, or −17 for La 5d, Ga 4s, Ga 4p, Sb 5s and Sb 5p. A shell may have gaps between its marks, so its centre is a mean and needn't be a level. Weight in a distant band can pull a mark far out, and the centre too.", "Densities of states are of both spins, and are converged to about 5%, except beside narrow peaks and in dips. Those at the Fermi level are averaged over about 0.1 eV, so beside a steep edge they take in its tail.", "The rest of the states lies in shells that aren't named, such as most elements' outer s, or in no orbital, as between the atoms. Most metals' empty p shells aren't projected on, so their neighbours' counts and shares take in part of that weight.", "The d shell of La is wide enough to take in part of the neighbours' states, so its weight in the filled states and at the Fermi level can be too high.", "The f shell of La is empty in the free atom, so its count is mixed in from other states, and its weight in the filled states and at the Fermi level depends much on the projection.", "These states are calculated without spin–orbit coupling, which would split Sb 5p."], "values": {"filled_shells": {"La 5d": {"electrons_per_atom": 2.0, "centre_eV": -2.59, "lower_mark_eV": -6.8, "upper_mark_eV": -0.3}, "La 4f": {"electrons_per_atom": 0.2, "centre_eV": -1.9, "lower_mark_eV": -4.8, "upper_mark_eV": -0.2}, "Pd 4d": {"electrons_per_atom": 9.3, "centre_eV": -3.5, "lower_mark_eV": -4.9, "upper_mark_eV": -2.2}, "Ga 4s": {"electrons_per_atom": 1.2, "centre_eV": -6.56, "lower_mark_eV": -8.0, "upper_mark_eV": -1.6}, "Ga 4p": {"electrons_per_atom": 2.1, "centre_eV": -2.73, "lower_mark_eV": -5.5, "upper_mark_eV": -0.4}, "Sb 5s": {"electrons_per_atom": 1.5, "centre_eV": -10.07, "lower_mark_eV": -11.1, "upper_mark_eV": -3.7}, "Sb 5p": {"electrons_per_atom": 3.3, "centre_eV": -3.69, "lower_mark_eV": -6.5, "upper_mark_eV": -0.9}}, "states_at_the_fermi_level_per_eV_per_atom": 0.59, "mean_states_per_eV_per_atom_in_ranges_from_the_fermi_level": {"−1.5 to 0 eV": 0.51, "−0.3 to 0 eV": 0.5, "0 to 0.3 eV": 0.58, "0 to 1.5 eV": 0.51}, "shares_at_the_fermi_level_percent": {"Ga 4p": 35, "La 5d": 30, "Pd 4d": 17, "Sb 5p": 5, "Ga 4s": 4, "La 4f": 3, "Sb 5s": 1, "the rest": 6}, "states_at_the_fermi_level_per_eV_per_atom_of_its_element": {"La 5d": 0.89, "La 4f": 0.085, "Pd 4d": 0.25, "Ga 4s": 0.071, "Ga 4p": 0.68, "Sb 5s": 0.048, "Sb 5p": 0.29}}, "structure": {"cell": {"a": 4.517, "c": 10.028}, "sites": [["La", "2g", 0, 0.5, 0.2439], ["Pd", "1a", 0, 0, 0], ["Pd", "1b", 0.5, 0.5, 0], ["Pd", "2g", 0, 0.5, 0.6369], ["Ga", "1c", 0.5, 0.5, 0.5], ["Ga", "2g", 0, 0.5, 0.8849], ["Sb", "1d", 0, 0, 0.5]], "relaxed_in": "r²SCAN", "starting_structure": "a calculated one from the Alexandria database"}, "ground_state": {"method": "r²SCAN", "program": "our DFT code", "energy_above_hull_meV_per_atom": 83, "magnetic_order": "none"}, "notes_on_the_results": {"notes": ["Within 1.5 eV of the Fermi level the density of states, per eV and atom and averaged over about 0.1 eV, is highest (0.74) at −1.25 eV. It stays above half of that from −1.43 to +1.33 eV. Within 1.5 eV of the Fermi level it is lowest (0.32) at the lower end of that range."]}, "run_times": {"this_property": ["Our DFT code, r²SCAN single point with density of states (10 atoms, 256 k-points, 1,575-point k-mesh for the density of states): 35 s on 16 vCPUs (AMD EPYC)."]}}